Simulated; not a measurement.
{"formula": "Ni12CuSb3", "space_group": "P4/mmm", "property": "magnetic ground state among collinear orders", "method": {"name": "r²SCAN", "program": "dft", "known_error": "On metals of V to Ni other than oxides and halides in our tests, it told rightly whether a magnet has a net moment or is an antiferromagnet in 82 of 96, made strong magnets' net moments 14% too large on average, and gave moments to 13 of 22 that have no magnetic order. Its competing phases and elements may have used any of our builds. Put on one zero, their energies agreed within 0.13 meV per atom in nine of ten, but about one magnetic run in fifty ended in another state."}, "notes": ["The moments are spins alone, and a site's is that within a sphere whose radius is about 0.4 of its atom's shortest bond.", "A label such as Ni1 counts that element's sites, in the structure's order.", "The values with spin–orbit coupling rest on a further run, with no atom moved and the spins started along c. All the others leave it out.", "Moments that are too large can reverse the polarisation's sign, as they do in iron.", "In our tests r²SCAN made most magnetic metals' net moments too large, a few by over half. A weak moment can be several times too large, and even a large one may not be real."], "caution": "Some of these results are doubtful; see the notes after them.", "values": {"magnetic_order": "ferromagnetic", "kind_of_order_is_decided_in_this_method": false, "net_moment_μB_per_formula_unit": 1.33, "magnetisation_T": 0.08, "site_moments_μB": {"Ni1": 0.73, "Ni3": -0.05, "Ni4": 0.34, "Ni5": -0.11}, "spin_polarisation_at_fermi_level_percent": -23, "with_spin_orbit": {"sizes_of_spin_moments_μB": {"Ni": {"from": 0.0, "to": 0.75}}, "net_spin_moment_μB_per_formula_unit": 1.47}, "without_it_on_the_same_k_points": {"sizes_of_spin_moments_μB": {"Ni": {"from": 0.01, "to": 0.75}}, "net_spin_moment_μB_per_formula_unit": 1.48}, "list_of_orders": [{"order": "spins opposed in none of the Ni1–Ni1 pairs at 3.67 Å and all of the Ni4–Ni4 pairs at 11.09 Å", "energy_meV_per_magnetic_atom": -0.3}, {"order": "parallel spins", "energy_meV_per_magnetic_atom": 0}, {"order": "spins opposed in half of the Ni1–Ni1 pairs at 3.67 Å and none of the Ni4–Ni4 pairs at 11.09 Å (0.2 to 0.6 μB on only 3/5 of the Ni)", "energy_meV_per_magnetic_atom": 102}]}, "structure": {"cell": {"a": 3.672, "c": 14.361}, "sites": [["Ni", "1a", 0, 0, 0], ["Ni", "1b", 0, 0, 0.5], ["Ni", "2g", 0, 0, 0.2476], ["Ni", "4i", 0, 0.5, 0.1138], ["Ni", "4i", 0, 0.5, 0.3718], ["Cu", "1c", 0.5, 0.5, 0], ["Sb", "1d", 0.5, 0.5, 0.5], ["Sb", "2h", 0.5, 0.5, 0.2383]], "relaxed_in": "r²SCAN", "starting_structure": "a calculated one from the Alexandria database"}, "ground_state": {"method": "r²SCAN", "program": "dft", "energy_above_hull_meV_per_atom": 34}, "notes_on_the_results": {"notes": ["By their coarse meshes of k-points, the list's energies can be several meV off.", "The polarisation is averaged over about 0.1 eV, and is negative since it favours the minority spin.", "The magnetic order is undecided, since the lowest states are too close to rank with confidence. One of them has opposed spins and no net moment, and the values are for another.", "This is the lowest state found from 16 collinear starts. The list's distances and energies, per magnetic atom, are from rougher runs with fewer k-points, on the structure relaxed from parallel spins. With the full k-points, and relaxed only where that promised a gain, the best other state lies 0.9 meV per magnetic atom higher. The list leaves out further states, from +104 up. The atoms that count as magnetic here are 1/12 of the Ni."]}}